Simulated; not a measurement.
{"series": "A molecule breaks one of a surface atom's bonds (the etchant: HF; the proton's relay: HF; the surface: amorphous Si₃N₄ with 4.3 NH₂ and 4.3 NH per nm²; the site: 2; the atom's end groups: (NH₂); the atom's bonds to the solid: 3; the kind of bond: one to the solid)", "what_changes": "the bond", "about": "These values are gathered from the members' own records, and the series may have further members that aren't given here. A pair of members is compared in the methods that have both. The methods disagree on it if two put it in opposite orders, each by more than any stated margin, and it's otherwise too close to tell if one is within that margin. Signs are counted likewise. A percentage is null where the mean size is within the margin. Agreement between methods doesn't show that they're right.", "quantities": [{"quantity": "the adsorption energy, in eV", "methods_and_checks": ["Plane-wave PAW DFT on slabs in VASP 6.6.1, with no zero-point terms. A learned potential proposed the structures, r²SCAN+rVV10 converged them, and any other method is a single point on those. Where 17 saddles from the same search were set against experiments, mostly for small molecules on silicon and metals, r²SCAN+rVV10's energy from the gas was off by 0.38 eV on average (70% of their mean size), and too low in 16. Against seven measured activation energies of eliminations from silanes, halodisilanes and germanes in the gas, r²SCAN+rVV10 with zero-point terms was off by 0.18 eV on average (8%), and missed our mark on the changes between like reactions (0.28 eV off, or about 100% of their mean size). On those molecules ωB97M-V (7%) and CCSD(T) (5%) met our marks. The highest step of one atom's removal didn't predict the measured activation energies of eight whole etches of Si and SiO₂, and missed our mark. Three of those, all by halogens or their atoms, had a stage for which no path to a stable product was found, and the other five were off by 0.8 eV on average (about 80%). These checks, and any counts of repeated searches, are from calculations in our DFT code, another code. The quickest 26 of 28 steps that were searched afresh in both codes had the same sort of outcome, though in one a search found only a part of the path. Their r²SCAN+rVV10 barriers and other energies differed by a mean 0.018 eV (under 2%), and by at most 0.05 eV but for two reaction energies (0.13 and 0.28 eV), whose searches probably found different products. The other 2 weren't compared. RPBE has no dispersion term, so can put a state that dispersion binds, as it does a large adsorbed molecule, far too high. The methods' agreement is therefore also counted without it."], "members": [{"member": "to *N (a back bond)", "note": "Its own record lists a doubt. In its adsorbed complex a proton is shared or has passed to a base.", "r²SCAN+rVV10": -1.93, "HSE06-D3(BJ)": -1.78, "rev-vdW-DF2": -1.84, "RPBE": -1.16}, {"member": "to *NH (a back bond)", "note": "Its own record lists a doubt. Its path starts with one bond already parted, for which no saddle was located. The bond may stay as a dative one, so this is an addition across it. In its adsorbed complex a proton is shared or has passed to a base.", "r²SCAN+rVV10": -1.93, "HSE06-D3(BJ)": -1.78, "rev-vdW-DF2": -1.84, "RPBE": -1.16}], "agreement": {"margin": 0.03, "all methods but RPBE": {"on_each_member's_sign": {"agree": 2, "disagree": 0}, "on_each_pair's_order": {"agree": 0, "disagree": 0, "too_close_to_tell": 1}}, "all methods": {"on_each_member's_sign": {"agree": 2, "disagree": 0}, "on_each_pair's_order": {"agree": 0, "disagree": 0, "too_close_to_tell": 1}}, "HSE06-D3(BJ) against r²SCAN+rVV10": {"on_each_member's_sign": {"agree": 2, "disagree": 0}, "on_each_pair's_order": {"agree": 0, "disagree": 0, "too_close_to_tell": 1}, "mean_difference": 0.15, "mean_absolute_difference_as_percent_of_the_mean_size": 7.8, "mean_absolute_difference_in_changes_between_members_as_percent_of_their_mean_size": null}, "rev-vdW-DF2 against r²SCAN+rVV10": {"on_each_member's_sign": {"agree": 2, "disagree": 0}, "on_each_pair's_order": {"agree": 0, "disagree": 0, "too_close_to_tell": 1}, "mean_difference": 0.09, "mean_absolute_difference_as_percent_of_the_mean_size": 4.7, "mean_absolute_difference_in_changes_between_members_as_percent_of_their_mean_size": null}, "RPBE against r²SCAN+rVV10": {"on_each_member's_sign": {"agree": 2, "disagree": 0}, "on_each_pair's_order": {"agree": 0, "disagree": 0, "too_close_to_tell": 1}, "mean_difference": 0.77, "mean_absolute_difference_as_percent_of_the_mean_size": 39.9, "mean_absolute_difference_in_changes_between_members_as_percent_of_their_mean_size": null}}}]}